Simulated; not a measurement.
{"reaction": "[Cu(C₃H₂O₄)(H₂O)₃] + C₃H₂O₄²⁻ ⇌ [Cu(C₃H₂O₄)₂(H₂O)]²⁻ + 2 H₂O", "what": "Binding of C₃H₂O₄²⁻, to give Cu(II) with 2 × malonate, at a net charge of −2", "ligand": {"name": "malonate", "as_a_neutral_molecule": "C₃H₄O₄", "SMILES_without_its_movable_protons,_and_with_its_donors_numbered": "[O-:1]C(=[O:2])CC([O-:3])=[O:4]"}, "about": "An equilibrium in water at 25 °C and infinite dilution, of the sort that decides what wet etches, cleans and polishes dissolve and keep in solution. A complex here has one central atom, and is given in its lowest form found, with whatever number of bound waters that has. Ions and ligands are crossed to fill series, so many of these species would really precipitate, polymerise or react further, or form too slowly to be seen, and none of that is considered.", "series": ["Binding of C₃H₂O₄²⁻, to give M(II) with 2 × malonate, at a net charge of −2", "Binding of L, with a charge of −2, to give Cu(II) with 2 × L, at a net charge of −2", "Binding of C₃H₂O₄²⁻, to give Cu(II) with n × malonate, at a net charge of +2 − 2n"], "method": {"solvent": "There are two models of the water, both inside a continuum. The fuller one gives each solute 12 explicit outer waters, beyond any that are bound to its centre. The other has no outer waters. The continuum has no hydrogen bonds, and hydrates small or highly charged ions too weakly, so without outer waters a reaction that neutralises charge is often too favourable by many powers of ten.", "structures": "The learned potential OrbMol-v2, with a cheap continuum and corrections from DFT, searched the number of bound waters, the donors, the protons' places, the shape and the conformation. The lowest forms were then relaxed in B3LYP-D4 by PySCF, in C-PCM water with SMD's radii, with def2-SVP on H to F, def2-TZVP on heavier atoms (less the main groups' f functions), and diffuse functions on N, chalcogens and halogens. They were ranked by their free energy in ωB97M-V, the main method, less 8 kJ/mol for each bound water, which is our estimate of its gain from outer waters. The lowest was given outer waters, as were any close second and any likely form with one or two more bound waters, which may last only among outer ones. The lowest of those was then taken, by that method and the potential's vibrations, or by DFT's own where those were in doubt. It's used in every method. The model with no outer waters uses the form from which that cluster was begun, which needn't be its own lowest. Except under its clusters, a species is described below as it is with no outer waters.", "outer_waters": "The learned potential searched about 250 arrangements of the outer waters on that form, and B3LYP-D4 relaxed the whole of the likeliest cluster in which the solute keeps its protons and ligands. Its vibrations are from one-sided differences of DFT's forces, less the potential's estimate of their anharmonic error. A solute X has the chemical potential of X(H₂O)₁₂, less that of (H₂O)₁₂ at a twelfth of the liquid's concentration. One minimum so stands for the liquid's many arrangements. Bound waters may come off as it relaxes, which leaves more than 12 outer ones, and those further ones are subtracted at water's own chemical potential. The solute's conformation isn't searched again among the waters, so it may keep an inner hydrogen bond that they would really open. A free ligand, or an ion with only water's ligands, usually has the mean of two or three independent searches. Any CCSD(T) value with outer waters is ωB97M-V's, plus what CCSD(T) changes in the reaction without them, in which each proton is for this counted as H₃O⁺ less H₂O. There is none if a species has another form among the waters.", "free_energies": "All methods share the terms for nuclear motion: a rigid rotor with B3LYP-D4's unscaled harmonic vibrations, from differences of its forces, with Grimme's free-rotor entropy for modes under about 100 cm⁻¹. Small imaginary wavenumbers, which waters' nearly free turns often give, count as real. The terms include the spin's multiplicity and the symmetry number, which for a complex and its clusters is that of its donors on the nearest ideal polyhedron, halved if it's chiral and its ligand isn't. A linear complex has the whole molecule's, if that is larger. Other forms, conformers and orbital degeneracy aren't counted. Solutes are at 1 mol/L, and water is the pure liquid.", "stand_ins": "So it searched again, with a closed-shell element standing in for the centre, for the forms and outer waters of [Cu(C₃H₂O₄)₂(H₂O)]²⁻. DFT relaxed both results with the real element, and the second was taken if it was clearly lower or a new form.", "energies": "Final energies are single points by PySCF, in the def2-TZVPD basis with density fitting, in SMD's continuum of water at 25 °C, with SMD18's radii for Br and I and at least 2 Å for each metal. Elements past Kr have def2's scalar-relativistic core potentials, and there is no other relativity, no spin–orbit coupling and no counterpoise correction. The second continuum is C-PCM, with 1.2 times the van der Waals radii (1.32 Å for H, and at least 2.4 Å for metals) and no surface tensions. The values in a vacuum are on the same structures. There most ions with two or more negative charges don't bind their last electrons, which only the basis holds in. Open shells are unrestricted. Several fillings of the centre's open shell were tried where its levels lie close.", "water": "With outer waters, a water molecule's chemical potential is the step from (H₂O)₁₂ to (H₂O)₁₃, by the means of about 16 searches of each. Without them, it's that of one molecule in the continuum, at 55.34 mol/L.", "properties": "Charges, spins and Wiberg's bond orders are of ωB97M-V's orbitals in SMD, in intrinsic atomic orbitals that are built on the free atoms' Hartree–Fock orbitals. The frontier levels are that calculation's too, where the lowest empty one is often a diffuse state, and the dipole is about the centre of mass.", "tests": "Of 464 species that were searched again with twice the starts, 13 came out over 14 kJ/mol lower with outer waters, which is 2.5 powers of ten in a constant, and 13 as much higher. The largest fall was 25 kJ/mol. Of 925 searches of outer waters on ions that had several, 1 ended over 25 kJ/mol above their middle one, or the lower of two. Such a stray is left out, but wouldn't be noticed in a complex with a ligand, which nearly always has only one. In 189 reactions with no outer waters, ωB97M-V/def2-QZVPPD was 2.9 kJ/mol from the main method on average (4.2% of their free energies' mean size). In 189 reactions with no outer waters, ωB97M-V by Psi4 was 0.9 kJ/mol from the main method on average (1.3% of their free energies' mean size).", "runs": "The runs below include those on rival forms, whose warnings needn't apply to the forms that are used."}, "results": [{"model": "with 12 outer waters", "equation": "[Cu(C₃H₂O₄)(H₂O)₃] + C₃H₂O₄²⁻ ⇌ [Cu(C₃H₂O₄)₂(H₂O)]²⁻ + 2 H₂O", "known_error": "Against 553 binding constants that were measured, or follow from measured constants, ωB97M-V's values with 12 outer waters were 2.5 powers of ten off on average (50% of their mean size), with a mean error of +1.8. The other methods' average misses were: PBE0-D3(BJ) 3.3, r²SCAN-D4 2.9, CCSD(T) 2.5 (on 131). Between like-charged cases that differ only in the ion or the ligand, the 2741 changes were off by 67% of their measured mean size, and 92% of the 1754 of a power of ten or more had the right sign. Within one oxidation state, the 2708 changes were off by 67% of their measured mean size, and 92% of the 1736 of a power of ten or more had the right sign. The check of ωB97M-V, whose marks were 2 powers of ten, 50% and 85%, was missed. For the 172 with a ligand that we class, like this one, as binding by two donors, the mean error was +2.3, with a standard deviation of 1.8. For the 9 with this case's charges, the mean error was +1.2, with a standard deviation of 2.5. For the 59 with this ion, the mean error was +2.8, with a standard deviation of 2.0. For the 6 with this ligand, the mean error was +1.2, with a standard deviation of 2.1.", "scatter": "Independent searches of one solute's outer waters scatter by about 6 kJ/mol, which here is a standard deviation of about 1.5 in the value.", "log₁₀ K of binding": {"ωB97M-V": 0.8, "PBE0-D3(BJ)": 1.6, "r²SCAN-D4": 1.3}, "agreement": "The 3 methods agree in sign, and span 0.8. They share the structures and the model of the water, whose errors aren't in that spread."}, {"model": "with no outer waters", "equation": "[Cu(C₃H₂O₄)(H₂O)₃] + C₃H₂O₄²⁻ ⇌ [Cu(C₃H₂O₄)₂(H₂O)]²⁻ + 2 H₂O", "known_error": "Against 553 binding constants that were measured, or follow from measured constants, ωB97M-V's values with no outer waters were 9.3 powers of ten off on average (185% of their mean size), with a mean error of +9.3. The other methods' average misses were: PBE0-D3(BJ) 10.0, r²SCAN-D4 10.1, LC-ωPBE-D3(BJ) 10.4, CCSD(T) 9.1 (on 188). Between like-charged cases that differ only in the ion or the ligand, the 2741 changes were off by 121% of their measured mean size, and 93% of the 1754 of a power of ten or more had the right sign. Within one oxidation state, the 2708 changes were off by 120% of their measured mean size, and 93% of the 1736 of a power of ten or more had the right sign. The check of ωB97M-V, whose marks were 2 powers of ten, 50% and 85%, was missed. For the 172 with a ligand that we class, like this one, as binding by two donors, the mean error was +9.8, with a standard deviation of 4.6. For the 9 with this case's charges, the mean error was +9.2, with a standard deviation of 4.6. For the 59 with this ion, the mean error was +9.6, with a standard deviation of 5.4. For the 6 with this ligand, the mean error was +11.8, with a standard deviation of 3.9.", "log₁₀ K of binding": {"ωB97M-V": 12.3, "PBE0-D3(BJ)": 12.6, "r²SCAN-D4": 13.4, "LC-ωPBE-D3(BJ)": 13.0}, "agreement": "The 4 methods agree in sign, and span 1.1, or 9% of ωB97M-V's value. They share the structures and the model of the water, whose errors aren't in that spread.", "in_another_continuum": {"ωB97M-V in C-PCM": 17.5}}], "free_energy's_parts_kJ_per_mol": {"ωB97M-V energy in a vacuum": -396.3, "ωB97M-V SMD solvation": 331.4, "B3LYP-D4 nuclear motion, with spin and symmetry": -5.5, "total with no outer waters": -70.4, "ωB97M-V change to the model with outer waters": 65.7, "total with 12 outer waters": -4.7}, "species": [{"species": "[Cu(C₃H₂O₄)(H₂O)₃]", "spin": "doublet", "spins_tried": ["doublet"], "ωB97M-V_⟨S²⟩": 0.752, "coordination_number": 5, "shape": "square pyramidal", "opposite_each_other": ["H₂O and carboxyl O of C₃H₂O₄", "H₂O and carboxyl O of C₃H₂O₄"], "bonds_to_the_centre": [{"donor": "carboxyl O of C₃H₂O₄", "B3LYP-D4_lengths_Å": [1.936, 1.937], "ωB97M-V_bond_orders": [0.26, 0.26]}, {"donor": "H₂O", "B3LYP-D4_lengths_Å": [2.037, 2.042, 2.301], "ωB97M-V_bond_orders": [0.16, 0.15, 0.06]}], "ωB97M-V_charges_e": {"Cu": 1.43, "C₃H₂O₄": -1.65, "H₂O, on average": 0.07}, "ωB97M-V_spin_on_the_centre": 0.75, "most_positive_proton": {"on": "O", "ωB97M-V_charge_e": 0.441, "B3LYP-D4_bond_length_Å": 0.972}, "ωB97M-V_levels_eV": {"highest filled": -9.887, "lowest empty": -0.544}, "ωB97M-V_dipole_D": 20.93, "ωB97M-V_SMD_solvation_energy_kJ_per_mol": -243.0, "B3LYP-D4_zero_point_energy_kJ_per_mol": 336.3, "symmetry_number": 1, "searched": {"relaxations by the learned potential": 660, "constitutions ranked by DFT": 90, "forms that DFT began to relax": 14}, "other_forms": [{"form": "[Cu(C₃H₂O₄)(H₂O)₄]", "spin": "doublet", "shape": "octahedral", "donors": {"carboxyl O of C₃H₂O₄": 2, "H₂O": 4}, "free_energy_above_it_with_no_outer_waters_kJ_per_mol": {"ωB97M-V": 2.9, "PBE0-D3(BJ)": 5.9, "r²SCAN-D4": 3.5, "LC-ωPBE-D3(BJ)": 8.4}}, {"form": "[Cu(C₃H₂O₄)(H₂O)₂]", "spin": "doublet", "shape": "square planar", "donors": {"carboxyl O of C₃H₂O₄": 2, "H₂O": 2}, "free_energy_above_it_with_no_outer_waters_kJ_per_mol": {"ωB97M-V": 6.0, "PBE0-D3(BJ)": 2.7, "r²SCAN-D4": 5.5, "LC-ωPBE-D3(BJ)": 1.3}}], "forms_compared_with_outer_waters": {"about": "Each is from its own search, and as DFT left it. Their free energies are by ωB97M-V and the learned potential's vibrations, and are unsure by about 10 kJ/mol. ", "forms": [{"form": "[Cu(C₃H₂O₄)(H₂O)₃]", "spin": "doublet", "shape": "square pyramidal", "donors": {"carboxyl O of C₃H₂O₄": 2, "H₂O": 3}, "free_energy_kJ_per_mol": 0}, {"form": "[Cu(C₃H₂O₄)(H₂O)₄]", "spin": "doublet", "shape": "octahedral", "donors": {"carboxyl O of C₃H₂O₄": 2, "H₂O": 4}, "free_energy_kJ_per_mol": 10}]}, "its_clusters_with_outer_waters": [{"hydrogen_bonds_given_to_the_outer_waters": 6, "hydrogen_bonds_taken_from_them": 6, "ωB97M-V_charge_on_them_e": 0.05, "B3LYP-D4_bonds_to_the_centre_Å": {"carboxyl O of C₃H₂O₄": [1.947, 1.969], "H₂O": [2.004, 2.019, 2.298]}, "ωB97M-V_chemical_potential_less_that_with_no_outer_waters_kJ_per_mol": -34.1}]}, {"species": "C₃H₂O₄²⁻", "spin": "singlet", "ωB97M-V_most_negative_donor's_charge_e": -0.79, "ωB97M-V_levels_eV": {"highest filled": -9.178, "lowest empty": 1.145}, "ωB97M-V_dipole_D": 4.65, "ωB97M-V_SMD_solvation_energy_kJ_per_mol": -908.0, "B3LYP-D4_zero_point_energy_kJ_per_mol": 134.9, "symmetry_number": 1, "searched": {"relaxations by the learned potential": 176, "constitutions ranked by DFT": 1, "forms that DFT began to relax": 2}, "its_clusters_with_outer_waters": [{"hydrogen_bonds_given_to_the_outer_waters": 0, "hydrogen_bonds_taken_from_them": 9, "ωB97M-V_charge_on_them_e": -0.65, "ωB97M-V_chemical_potential_less_that_with_no_outer_waters_kJ_per_mol": -29.5}, {"hydrogen_bonds_given_to_the_outer_waters": 0, "hydrogen_bonds_taken_from_them": 9, "ωB97M-V_charge_on_them_e": -0.65, "ωB97M-V_chemical_potential_less_that_with_no_outer_waters_kJ_per_mol": -34.2}, {"hydrogen_bonds_given_to_the_outer_waters": 0, "hydrogen_bonds_taken_from_them": 9, "ωB97M-V_charge_on_them_e": -0.63, "ωB97M-V_chemical_potential_less_that_with_no_outer_waters_kJ_per_mol": -34.3}]}, {"species": "[Cu(C₃H₂O₄)₂(H₂O)]²⁻", "spin": "doublet", "spins_tried": ["doublet"], "ωB97M-V_⟨S²⟩": 0.752, "coordination_number": 5, "shape": "square pyramidal", "opposite_each_other": ["carboxyl O of C₃H₂O₄ and carboxyl O of C₃H₂O₄", "carboxyl O of C₃H₂O₄ and carboxyl O of C₃H₂O₄"], "bonds_to_the_centre": [{"donor": "carboxyl O of C₃H₂O₄", "B3LYP-D4_lengths_Å": [1.972, 1.972, 1.975, 1.976], "ωB97M-V_bond_orders": [0.22, 0.22, 0.21, 0.21]}, {"donor": "H₂O", "B3LYP-D4_lengths_Å": [2.374], "ωB97M-V_bond_orders": [0.05]}], "ωB97M-V_charges_e": {"Cu": 1.39, "C₃H₂O₄, on average": -1.71, "H₂O": 0.03}, "ωB97M-V_spin_on_the_centre": 0.74, "most_positive_proton": {"on": "O", "ωB97M-V_charge_e": 0.42, "B3LYP-D4_bond_length_Å": 0.97}, "ωB97M-V_levels_eV": {"highest filled": -9.43, "lowest empty": 0.086}, "ωB97M-V_dipole_D": 2.07, "ωB97M-V_SMD_solvation_energy_kJ_per_mol": -758.0, "B3LYP-D4_zero_point_energy_kJ_per_mol": 346.3, "symmetry_number": 2, "searched": {"relaxations by the learned potential": 1232, "constitutions ranked by DFT": 124, "forms that DFT began to relax": 29}, "other_forms": [{"form": "[Cu(C₃H₂O₄)₂]²⁻", "spin": "doublet", "shape": "square planar", "donors": {"carboxyl O of C₃H₂O₄": 4}, "free_energy_above_it_with_no_outer_waters_kJ_per_mol": {"ωB97M-V": 0.6, "PBE0-D3(BJ)": -3.5, "r²SCAN-D4": 0.2, "LC-ωPBE-D3(BJ)": -4.5}}, {"form": "[Cu(C₃H₂O₄)₂(H₂O)₂]²⁻", "spin": "doublet", "shape": "square pyramidal", "donors": {"carboxyl O of C₃H₂O₄": 3, "H₂O": 2}, "free_energy_above_it_with_no_outer_waters_kJ_per_mol": {"ωB97M-V": 23.0, "PBE0-D3(BJ)": 21.3, "r²SCAN-D4": 19.8, "LC-ωPBE-D3(BJ)": 27.3}}], "B3LYP-D4_harmonic_wavenumbers_cm⁻¹": "40i 22 28 45 54 81 83 87 96 108 151 172 187 201 210 255 307 323 326 337 366 419 440 451 452 580 582 651 652 711 724 826 827 952 956 964 969 976 977 1156 1158 1286 1287 1343 1350 1407 1408 1418 1443 1574 1600 1603 1616 1632 3047 3049 3160 3160 3765 3843", "B3LYP-D4_atoms_Å": "Cu 0.000 0.000 0.000; O -0.855 0.346 1.743; C -0.466 1.241 2.579; O -1.061 1.465 3.648; C 0.797 2.031 2.242; C 0.802 2.655 0.848; O 0.539 1.894 -0.153; O 1.082 3.861 0.720; H 1.640 1.317 2.277; H 0.968 2.803 2.999; O -0.306 -1.932 0.280; C 0.463 -2.859 -0.166; O 0.204 -4.069 -0.034; C 1.758 -2.440 -0.859; C 1.574 -1.418 -1.979; O 0.904 -0.354 -1.716; O 2.088 -1.631 -3.092; H 2.283 -3.322 -1.239; H 2.392 -1.962 -0.091; O -2.069 0.348 -1.110; H -2.085 -0.169 -1.931; H -2.786 -0.027 -0.575", "forms_compared_with_outer_waters": {"about": "Each is from its own search, and as DFT left it. Their free energies are by ωB97M-V and the learned potential's vibrations, and are unsure by about 10 kJ/mol. ", "forms": [{"form": "[Cu(C₃H₂O₄)₂(H₂O)]²⁻", "spin": "doublet", "shape": "square pyramidal", "donors": {"carboxyl O of C₃H₂O₄": 4, "H₂O": 1}, "free_energy_kJ_per_mol": 0}, {"form": "[Cu(C₃H₂O₄)₂(H₂O)₂]²⁻", "spin": "doublet", "shape": "octahedral", "donors": {"carboxyl O of C₃H₂O₄": 4, "H₂O": 2}, "free_energy_kJ_per_mol": 10}]}, "its_clusters_with_outer_waters": [{"hydrogen_bonds_given_to_the_outer_waters": 2, "hydrogen_bonds_taken_from_them": 9, "ωB97M-V_charge_on_them_e": -0.48, "B3LYP-D4_bonds_to_the_centre_Å": {"carboxyl O of C₃H₂O₄": [1.955, 1.964, 1.979, 1.985], "H₂O": [2.296]}, "ωB97M-V_chemical_potential_less_that_with_no_outer_waters_kJ_per_mol": -19.1}], "the_first_cluster's_B3LYP-D4_atoms_Å": "Cu 0.000 0.000 0.000; O -0.774 0.202 1.810; C -0.972 1.318 2.403; O -1.889 1.477 3.237; C -0.024 2.469 2.104; C 0.066 2.876 0.639; O 0.130 1.964 -0.256; O 0.111 4.092 0.360; H 0.988 2.133 2.392; H -0.281 3.341 2.711; O 0.036 -1.927 0.331; C 0.633 -2.834 -0.339; O 0.333 -4.043 -0.230; C 1.776 -2.435 -1.263; C 1.481 -1.261 -2.184; O 0.946 -0.208 -1.709; O 1.800 -1.343 -3.395; H 2.108 -3.299 -1.846; H 2.610 -2.118 -0.611; O -2.119 -0.044 -0.882; H -2.186 -0.244 -1.843; H -2.653 -0.728 -0.410; O -2.365 -0.284 -3.656; H -1.479 -0.121 -4.047; H -2.779 0.608 -3.655; O 0.807 4.982 -2.193; H 0.596 4.719 -1.269; H 0.448 4.224 -2.700; O -3.588 -1.843 0.609; H -3.675 -1.388 1.477; H -3.046 -2.638 0.804; O 0.172 0.447 -4.640; H 0.852 -0.176 -4.276; H 0.356 0.530 -5.587; O 2.905 -3.579 -4.550; H 2.512 -2.777 -4.128; H 3.078 -3.314 -5.466; O -3.673 -0.695 3.221; H -2.984 -1.363 3.433; H -3.143 0.135 3.208; O -0.444 2.580 -2.942; H -0.136 1.849 -3.523; H -0.232 2.306 -2.022; O -1.947 -4.045 1.284; H -2.270 -4.946 1.432; H -1.123 -4.129 0.736; O -0.280 6.120 2.184; H 0.098 6.901 1.755; H -0.128 5.385 1.544; O -3.143 2.396 -3.359; H -2.180 2.560 -3.193; H -3.352 2.907 -4.155; O -2.445 3.899 4.428; H -3.120 3.689 5.089; H -2.233 3.033 4.005; O -1.295 -2.196 3.302; H -1.035 -1.423 2.758; H -1.489 -2.901 2.647"}], "run_times": ["a search by a learned potential (OrbMol-v2, with a cheap continuum), with single points by B3LYP-D4 in C-PCM water in PySCF (25 atoms): 470 s on 16 vCPUs (AMD EPYC).", "relaxation of the likeliest forms by B3LYP-D4 in C-PCM water, in PySCF, 7 runs (22 to 28 atoms): 240 to 2,702 s each on 16 vCPUs (AMD EPYC, Intel Xeon).", "a search by a learned potential (OrbMol-v2, with a cheap continuum), with single points and forces by B3LYP-D4 in C-PCM water in PySCF, 4 runs (25 to 31 atoms): 784 to 1,754 s each on 16 vCPUs (AMD EPYC, Intel Xeon).", "a search by a learned potential (OrbMol-v2, with a cheap continuum), with single points by B3LYP-D4 in C-PCM water in PySCF, 2 runs (3 to 9 atoms): 18 to 68 s each on 8 vCPUs (AMD EPYC).", "relaxation of the likeliest forms by B3LYP-D4 in C-PCM water, in PySCF, 2 runs (3 to 9 atoms): 17 to 71 s each on 4 vCPUs (AMD EPYC).", "vibrations by B3LYP-D4 in C-PCM water, in PySCF, 2 runs (3 to 9 atoms): 5 to 139 s each on 4 vCPUs (AMD EPYC).", "def2-TZVPD single points in PySCF, in four functionals in SMD water, and in ωB97M-V also in C-PCM and a vacuum, 8 runs (3 to 22 atoms): 11 to 1,126 s each on 4 vCPUs (AMD EPYC).", "def2-TZVPD single points in PySCF, in four functionals in SMD water, and in ωB97M-V also in C-PCM and a vacuum, 9 runs (19 to 28 atoms): 802 to 2,385 s each on 8 vCPUs (AMD EPYC, Intel Xeon).", "vibrations by B3LYP-D4 in C-PCM water, in PySCF, 5 runs (16 to 22 atoms): 292 to 1,004 s each on 16 vCPUs (AMD EPYC).", "a search of outer waters by a learned potential (OrbMol-v2, with a cheap continuum), 7 runs (45 to 61 atoms): 874 to 1,331 s each on 32 vCPUs (AMD EPYC).", "relaxation with outer waters by B3LYP-D4 in C-PCM water, in PySCF, 6 runs (55 to 61 atoms): 1,336 to 2,246 s each on 32 vCPUs (AMD EPYC, Intel Xeon).", "def2-TZVPD single points in PySCF, in three functionals in SMD water, 4 runs (55 to 61 atoms): 1,255 to 1,840 s each on 32 vCPUs (AMD EPYC).", "vibrations with outer waters by B3LYP-D4 in C-PCM water, in PySCF, 12 runs (45 to 58 atoms): 1,426 to 3,202 s each on 32 vCPUs (AMD EPYC, Intel Xeon).", "relaxation with outer waters by B3LYP-D4 in C-PCM water, in PySCF, 3 runs (45 atoms): 764 to 1,092 s each on 16 vCPUs (AMD EPYC, Intel Xeon).", "def2-TZVPD single points in PySCF, in three functionals in SMD water, 3 runs (45 atoms): 601 to 664 s each on 16 vCPUs (AMD EPYC).", "a search by a learned potential (OrbMol-v2, with a cheap continuum and a closed-shell stand-in for the centre), with single points and forces by B3LYP-D4 in C-PCM water in PySCF, 2 runs (28 to 31 atoms): 1,498 to 1,821 s each on 16 vCPUs (Intel Xeon).", "vibrations by B3LYP-D4 in C-PCM water, in PySCF (25 atoms): 798 s on 32 vCPUs (AMD EPYC).", "a search for forms with more bound waters by a learned potential (OrbMol-v2, with a cheap continuum), with single points by B3LYP-D4 in C-PCM water in PySCF (25 atoms): 160 s on 8 vCPUs (AMD EPYC).", "a search of outer waters by a learned potential (OrbMol-v2, with a cheap continuum), with a closed-shell stand-in for the centre, 2 runs (58 to 61 atoms): 1,619 to 1,797 s each on 32 vCPUs (AMD EPYC)."]}